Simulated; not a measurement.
{"formula": "CuAl(SO4)2", "space_group": "C2/m", "property": "Bader charges", "method": {"name": "r²SCAN, with Bader's analysis of the density", "program": "our DFT code", "known_error": "In our tests on over 100 crystals, our DFT code's and VASP's mean charges of an element differed by 0.01 e in the median, and by about 0.3 e at most, in perchlorates, where our DFT code's match a calculation with all the electrons."}, "notes": ["Sites are numbered by element in the order of the structure's list, and are given only where an element's atoms differ by 0.05 e or more.", "A Bader charge is not an oxidation state: in a salt it's usually smaller, and in an alloy it also counts how the atoms share the space.", "Our own script averages the atoms' charges, and gives any maximum of the density on a bond between two like atoms of a non-metal or metalloid to those atoms.", "The remaining notes are on the crystal's structure and ground state.", "r²SCAN binds monovalent Cu in oxides too weakly against divalent Cu and the metal, by about 0.1 eV for each Cu atom in our test against measurement. So it makes Cu₂O unstable against CuO and Cu, though the real one is stable.", "r²SCAN puts Cu's and Ag's filled d levels too high, so such a compound's gap is typically 0.8 to 1.5 eV too narrow, and can close."], "structure": {"cell": {"a": 8.053, "b": 5.039, "c": 7.517, "beta": 100.28}, "sites": [["Cu", "2a", 0, 0, 0], ["Al", "2c", 0, 0, 0.5], ["S", "4i", 0.3196, 0, 0.2966], ["O", "4i", 0.2119, 0, 0.4353], ["O", "4i", 0.2252, 0, 0.1123], ["O", "8j", 0.0706, 0.262, 0.6786]], "relaxed_in": "r²SCAN", "starting_structure": "a calculated one, made by putting other elements into a structure from the Materials Project or the Crystallography Open Database and relaxing it with the learned potential PET-OMat"}, "values": {"mean_charges_e": {"Cu": 0.79, "Al": 2.64, "S": 4.16, "O": -1.47}, "charges_of_unlike_sites_e": {"O1": -1.5, "O2": -1.39, "O3": -1.49}, "mean_basin_volumes_Å3": {"Cu": 17.8, "Al": 3.2, "S": 3.4, "O": 14.6}}, "ground_state": {"method": "r²SCAN", "program": "our DFT code", "energy_above_hull_meV_per_atom": 44, "magnetic_order": "none"}, "notes_on_the_results": {"notes": ["The basins leave out 4% of the cell, where the density is under 0.001 electrons per bohr³."]}, "run_times": {"this_property": ["Our DFT code, r²SCAN single point with Bader charges (12 atoms, 256 k-points): 24 s on 4 vCPUs (AMD EPYC)."]}}